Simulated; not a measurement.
{"material": "amorphous SiO₂/largely crystalline HfO₂ with an oxide layer of 75% Po and 25% La", "family": "dipole layers between amorphous silica and largely crystalline hafnia", "design": {"dopant": "La", "codopant": "Po", "share": 75}, "added_cations_1e14_per_cm2": {"La": 1.81, "Po": 5.44}, "method": "Learned potentials made this structure. NEP89 quenched the two films, and PET-MAD relaxed them, and then, with every mass set to 25 u, melted the middle of the stack at 5000 K, held it at 3200 K for 4.5 ps, cooled it to 1400 K in 9 ps and then to 100 K, and relaxed it. r²SCAN at 500 eV (PAW, Γ point, dipole correction) then relaxed it for up to 12 steps, towards 0.12 eV/Å. Atoms tagged 0 stayed where the potentials put them, and those tagged 2 moved as one body. The undoped stacks' and crystalline oxides' values were calculated beforehand in the DFT code, with the same PAW files. A threshold shift is the vacuum step of a blank, which is the same stack with a layer of HfO₂, less this stack's.", "check_against_measurements": "This method missed its check: for six elements, differences between mean shifts were 0.32 V off, where 0.25 was allowed and predicting no change gives 0.44. That supports a large change's direction, and not its size. The other quantities are unchecked. No measured shift was compared for Po.", "limits": "There is no silicon channel, gate metal or fixed charge, and the layer was put at the interface by hand. The potentials have no explicit long-range electrostatics. PET-MAD's energies favour large dipoles more than r²SCAN's do, so it probably exaggerates differences between layers. The slab's free faces can set its gap. The melt's height is fixed by an assumed volume for each oxide, which the added thickness mostly repeats.", "note": "This is one small glass. Its step scatters from glass to glass by 0.6 to 1.2 V, depending on the layer, so only the mean of many is a prediction. A state's shares are as the DFT code divides it among the atoms, and another division would give other shares.", "zero_of_the_shifts": "The blank only adds HfO₂ to HfO₂, which should shift nothing, yet its vacuum step lies 0.26 ± 0.05 V from that of the stack with no layer, for an unknown cause. So the zero of these shifts is unsure by about that much, and those from the blank were mostly more negative than the measured ones.", "threshold_shift_of_all_cells_V": {"mean": -0.697, "standard_error": 0.066, "cells": 127, "mean_from_the_stack_with_no_layer": -0.438}, "r2SCAN": {"vacuum_step_hafnia_less_silica_eV": 0.241, "slab_gap_eV": 1.373, "highest_filled_state_shares": {"O": 0.95, "Si": 0.0, "Hf": 0.04, "Po": 0.0, "La": 0.0}, "lowest_empty_state_shares": {"O": 0.45, "Si": 0.02, "Hf": 0.0, "Po": 0.53, "La": 0.0}, "threshold_shift_V": -2.063, "largest_force_left_eV_per_angstrom": 0.161, "dopants": {"La": {"effective_coordination_number": 6.03, "oxygen_bond_angstrom": 2.464, "share_of_its_oxygens_on_Si": 0.08, "share_of_its_oxygens_on_Hf": 0.83}, "Po": {"effective_coordination_number": 3.42, "oxygen_bond_angstrom": 2.069, "share_of_its_oxygens_on_Si": 0.33, "share_of_its_oxygens_on_Hf": 0.57}}, "Si_O_Si_bridges": 42, "oxygens_on_one_Si": 12, "O_O_bonds": 0}, "structure_from_the_learned_potentials": {"cell_angstrom": [10.5, 10.5, 30.0], "elements": "O O Si O O O O O O Si Si Si Si O O Si O Si O O O Si Si O O Si O O Si O O O O Si O Si Si O O Si O O O O O O O O Si O O O Si O O O O Si Si Si Si O Si Si O O O O O Si O O Hf O O Hf O Hf Hf O O O Hf Hf O O Hf O Hf O Hf O O O Hf O Hf O O O O O Hf O O O O O O O O O O O O O O O O Hf O O Hf Hf O O O Hf O O Hf Hf O O O Hf O O Hf Hf O Hf Hf Hf O Po O O O O O Po La O O La O O O O O Po Po Po O Po O", "tags": "11001001010010001110111011101010100111100110100101100101011000010011101021212121212121112222221211111221222211121111211111121122221122221221212211111111111111111111111", "positions_angstrom": [[2.935, 3.152, 13.011], [4.338, 8.38, 10.132], [0.344, 5.976, 6.423], [9.718, 9.804, 5.611], [3.486, 0.94, 11.702], [4.152, 6.838, 8.11], [7.251, 0.693, 5.496], [0.093, 4.58, 11.334], [0.529, 8.757, 7.73], [6.696, 0.107, 11.566], [0.458, 9.596, 9.102], [3.5, 6.407, 6.682], [7.071, 6.136, 10.49], [6.832, 5.11, 6.973], [0.654, 3.058, 8.154], [5.507, 4.121, 6.841], [6.798, 0.048, 9.954], [9.419, 9.368, 11.562], [8.012, 5.844, 9.255], [6.113, 8.684, 8.115], [4.19, 3.328, 10.757], [5.404, 3.901, 9.917], [8.727, 6.559, 12.867], [4.323, 5.068, 6.226], [9.528, 9.477, 9.96], [0.184, 0.83, 13.579], [7.572, 7.024, 13.852], [5.189, 3.599, 8.349], [0.631, 2.1, 9.462], [5.562, 2.706, 5.969], [7.955, 5.659, 11.748], [8.28, 10.356, 7.699], [6.446, 1.514, 12.294], [6.818, 10.139, 8.382], [4.544, 0.043, 5.579], [3.067, 2.502, 11.539], [3.492, 3.454, 14.533], [5.494, 9.602, 12.024], [6.781, 7.706, 10.738], [5.759, 1.071, 6.132], [3.595, 9.379, 7.73], [5.606, 5.493, 10.237], [1.862, 2.441, 10.448], [9.48, 6.137, 7.352], [4.909, 7.138, 12.567], [8.721, 3.647, 7.703], [3.735, 7.748, 5.72], [1.41, 8.742, 10.124], [0.486, 8.895, 6.096], [9.831, 2.245, 10.418], [9.561, 7.75, 11.97], [1.92, 6.02, 6.9], [4.563, 8.34, 8.534], [8.516, 3.16, 12.495], [1.916, 9.595, 5.651], [6.78, 3.301, 10.528], [0.292, 7.362, 5.526], [5.338, 8.117, 11.38], [6.952, 3.061, 12.152], [8.717, 0.44, 6.227], [3.476, 9.358, 6.101], [0.119, 4.393, 5.944], [10.071, 3.192, 6.938], [9.954, 3.177, 11.767], [9.642, 1.796, 6.226], [0.574, 0.648, 8.726], [4.092, 4.967, 14.616], [0.28, 2.315, 12.922], [8.053, 9.953, 12.153], [8.234, 5.179, 7.84], [2.41, 6.401, 11.652], [5.866, 0.78, 7.729], [6.527, 5.817, 22.978], [2.284, 5.02, 17.995], [4.778, 6.93, 22.687], [5.778, 5.926, 13.888], [6.526, 4.444, 24.45], [4.918, 5.27, 19.985], [1.28, 3.153, 24.078], [6.685, 5.623, 20.887], [3.029, 4.444, 24.449], [2.735, 7.584, 18.564], [8.279, 8.404, 24.074], [5.573, 8.99, 20.285], [1.281, 9.659, 22.491], [5.313, 1.688, 17.966], [8.493, 4.656, 20.387], [3.936, 9.11, 16.783], [3.027, 5.817, 22.975], [3.028, 9.694, 24.45], [10.028, 0.57, 22.974], [10.028, 4.447, 24.451], [3.028, 2.003, 24.504], [6.528, 7.253, 24.503], [2.436, 9.592, 18.016], [1.28, 4.408, 22.494], [8.372, 0.288, 16.336], [7.297, 8.791, 19.282], [0.06, 10.203, 12.369], [9.598, 0.635, 14.755], [4.194, 9.955, 19.3], [8.276, 4.408, 22.495], [8.279, 3.153, 24.077], [5.568, 3.304, 20.002], [10.028, 2.005, 24.502], [3.027, 7.253, 24.5], [4.778, 1.682, 22.687], [10.028, 7.256, 24.502], [0.714, 8.899, 19.225], [9.589, 6.197, 16.455], [10.381, 3.534, 20.013], [8.277, 9.658, 22.49], [8.091, 2.284, 17.018], [9.106, 0.28, 18.307], [1.255, 8.865, 16.51], [2.93, 0.945, 20.949], [8.278, 6.933, 22.686], [7.968, 2.751, 19.625], [8.771, 8.766, 16.548], [4.641, 1.499, 19.941], [3.025, 5.748, 20.737], [2.854, 0.983, 17.153], [9.565, 2.29, 18.523], [6.528, 0.568, 22.977], [4.291, 10.164, 14.333], [1.685, 0.47, 14.122], [10.028, 9.696, 24.443], [1.279, 8.403, 24.074], [4.778, 9.655, 22.493], [1.28, 1.685, 22.687], [6.577, 3.279, 18.177], [1.358, 2.223, 20.592], [4.779, 4.406, 22.492], [6.529, 2.003, 24.503], [6.529, 9.694, 24.449], [4.779, 8.401, 24.076], [7.917, 5.02, 18.47], [8.278, 1.684, 22.686], [3.028, 0.568, 22.978], [2.137, 2.847, 17.603], [1.278, 6.933, 22.685], [4.633, 0.511, 16.136], [10.027, 5.819, 22.978], [4.779, 3.152, 24.076], [4.439, 2.33, 15.184], [1.482, 6.259, 19.442], [2.934, 2.967, 19.488], [6.544, 0.001, 16.006], [9.858, 5.993, 20.842], [5.235, 7.205, 19.378], [6.175, 4.094, 13.105], [0.866, 6.547, 10.591], [3.606, 6.602, 16.565], [10.174, 0.828, 20.819], [2.184, 3.502, 15.563], [7.17, 7.043, 17.58], [1.432, 6.24, 15.424], [5.266, 4.894, 18.0], [5.774, 6.661, 15.747], [0.191, 3.377, 17.197], [0.99, 1.485, 18.725], [9.429, 9.536, 19.943], [3.001, 9.909, 12.93], [0.148, 4.657, 15.356], [6.17, 0.452, 20.792], [10.348, 7.902, 15.47], [9.935, 5.886, 13.652]]}, "structure_after_r2SCAN": {"cell_angstrom": [10.5, 10.5, 30.0], "elements": "O O Si O O O O O O Si Si Si Si O O Si O Si O O O Si Si O O Si O O Si O O O O Si O Si Si O O Si O O O O O O O O Si O O O Si O O O O Si Si Si Si O Si Si O O O O O Si O O Hf O O Hf O Hf Hf O O O Hf Hf O O Hf O Hf O Hf O O O Hf O Hf O O O O O Hf O O O O O O O O O O O O O O O O Hf O O Hf Hf O O O Hf O O Hf Hf O O O Hf O O Hf Hf O Hf Hf Hf O Po O O O O O Po La O O La O O O O O Po Po Po O Po O", "tags": "11001001010010001110111011101010100111100110100101100101011000010011101021212121212121112222221211111221222211121111211111121122221122221221212211111111111111111111111", "positions_angstrom": [[2.845, 3.224, 12.979], [4.321, 8.38, 10.128], [0.344, 5.976, 6.423], [9.718, 9.804, 5.611], [3.55, 0.992, 11.78], [4.152, 6.838, 8.11], [7.251, 0.693, 5.496], [0.242, 4.611, 11.474], [0.529, 8.757, 7.73], [6.68, 0.126, 11.564], [0.458, 9.596, 9.102], [3.5, 6.407, 6.682], [7.06, 6.145, 10.472], [6.832, 5.11, 6.973], [0.654, 3.058, 8.154], [5.507, 4.121, 6.841], [6.798, 0.067, 9.947], [9.386, 9.369, 11.537], [7.997, 5.876, 9.228], [6.113, 8.684, 8.115], [4.14, 3.4, 10.749], [5.389, 3.909, 9.918], [8.641, 6.558, 12.857], [4.323, 5.068, 6.226], [9.519, 9.455, 9.936], [0.137, 0.784, 13.572], [7.434, 7.088, 13.723], [5.189, 3.599, 8.349], [0.638, 2.104, 9.462], [5.562, 2.706, 5.969], [7.991, 5.646, 11.68], [8.28, 10.356, 7.699], [6.486, 1.535, 12.304], [6.818, 10.139, 8.382], [4.544, 0.043, 5.579], [3.067, 2.511, 11.549], [3.409, 3.447, 14.518], [5.489, 9.617, 12.005], [6.765, 7.708, 10.739], [5.759, 1.071, 6.132], [3.595, 9.379, 7.73], [5.598, 5.503, 10.211], [1.88, 2.382, 10.439], [9.48, 6.137, 7.352], [4.813, 7.136, 12.516], [8.721, 3.647, 7.703], [3.735, 7.748, 5.72], [1.405, 8.754, 10.14], [0.486, 8.895, 6.096], [9.853, 2.336, 10.418], [9.514, 7.748, 11.954], [1.92, 6.02, 6.9], [4.563, 8.34, 8.534], [8.536, 3.215, 12.48], [1.916, 9.595, 5.651], [6.755, 3.302, 10.534], [0.292, 7.362, 5.526], [5.328, 8.131, 11.384], [6.97, 3.093, 12.16], [8.717, 0.44, 6.227], [3.476, 9.358, 6.101], [0.119, 4.393, 5.944], [10.071, 3.192, 6.938], [10.002, 3.212, 11.811], [9.642, 1.796, 6.226], [0.574, 0.648, 8.726], [4.04, 4.948, 14.592], [0.258, 2.272, 12.935], [8.031, 9.946, 12.135], [8.234, 5.179, 7.84], [1.961, 7.115, 12.52], [5.866, 0.78, 7.729], [6.344, 5.777, 22.88], [1.973, 5.039, 17.931], [4.595, 6.891, 22.589], [5.674, 5.95, 13.895], [6.343, 4.404, 24.352], [4.718, 5.169, 19.933], [1.097, 3.114, 23.98], [6.494, 5.596, 20.774], [2.846, 4.405, 24.351], [2.436, 7.622, 18.493], [8.095, 8.364, 23.976], [5.349, 8.874, 20.227], [1.098, 9.619, 22.393], [5.183, 1.586, 17.925], [8.304, 4.592, 20.304], [3.639, 9.113, 16.746], [2.844, 5.777, 22.877], [2.845, 9.654, 24.352], [9.845, 0.531, 22.876], [9.845, 4.407, 24.352], [2.845, 1.964, 24.406], [6.345, 7.214, 24.405], [2.176, 9.642, 18.054], [1.097, 4.368, 22.396], [8.185, 0.29, 16.247], [7.096, 8.703, 19.276], [0.043, 10.186, 12.321], [9.494, 0.549, 14.676], [4.009, 9.89, 19.258], [8.093, 4.369, 22.397], [8.095, 3.113, 23.979], [5.415, 3.231, 19.937], [9.845, 1.966, 24.404], [2.844, 7.213, 24.402], [4.595, 1.642, 22.589], [9.845, 7.217, 24.404], [0.469, 8.889, 19.274], [9.608, 6.313, 16.563], [10.209, 3.526, 19.899], [8.094, 9.618, 22.392], [7.92, 2.26, 16.912], [8.921, 0.256, 18.208], [0.867, 9.196, 16.572], [2.732, 0.913, 20.838], [8.095, 6.893, 22.588], [7.805, 2.691, 19.537], [8.555, 8.755, 16.432], [4.488, 1.421, 19.893], [2.847, 5.764, 20.661], [2.738, 1.022, 17.159], [9.405, 2.264, 18.428], [6.345, 0.528, 22.879], [4.21, 10.008, 14.3], [1.633, 0.403, 14.112], [9.844, 9.657, 24.345], [1.096, 8.364, 23.976], [4.595, 9.615, 22.395], [1.097, 1.645, 22.589], [6.393, 3.205, 18.097], [1.181, 2.245, 20.553], [4.596, 4.366, 22.394], [6.346, 1.964, 24.405], [6.346, 9.655, 24.351], [4.596, 8.361, 23.978], [7.75, 4.942, 18.367], [8.095, 1.645, 22.588], [2.845, 0.528, 22.88], [1.979, 2.858, 17.592], [1.095, 6.894, 22.587], [4.44, 0.439, 16.112], [9.844, 5.779, 22.88], [4.596, 3.113, 23.978], [4.314, 2.251, 15.084], [1.26, 6.266, 19.434], [2.764, 3.023, 19.468], [6.366, -0.056, 15.98], [9.656, 5.956, 20.728], [4.985, 7.116, 19.209], [6.199, 4.143, 13.097], [0.978, 6.699, 10.978], [3.572, 6.586, 16.69], [9.963, 0.85, 20.737], [2.126, 3.544, 15.561], [7.108, 7.028, 17.586], [1.425, 6.445, 15.454], [5.022, 4.768, 17.93], [5.73, 6.654, 15.735], [0.033, 3.337, 17.09], [0.84, 1.462, 18.68], [9.209, 9.576, 19.911], [2.934, 9.906, 12.887], [0.189, 4.832, 15.453], [6.0, 0.358, 20.7], [10.235, 8.024, 15.488], [9.786, 5.893, 13.72]]}, "run_times": ["melt and quench of 2 cells with the learned potential PET-MAD, 64 runs (167 atoms): 2,121 to 5,614 s each on 4 vCPUs (AMD EPYC, Intel Xeon).", "r²SCAN relaxation, 128 runs (167 atoms): 525 to 2,650 s each on 16 vCPUs (AMD EPYC, Intel Xeon).", "HSE06 single point, 4 runs (167 atoms): 605 to 1,013 s each on 16 vCPUs (AMD EPYC)."]}